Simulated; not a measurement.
{"formula": "Ba2Ag6InAl", "space_group": "C2/m", "property": "orbital make-up of the electronic states", "method": {"name": "r²SCAN, with Löwdin's projections of the states", "program": "our DFT code", "known_error": "In our tests on 61 crystals, our DFT code and VASP agreed within 0.05 eV on a centre and 1 point on a share nine times in ten, but another choice of orbitals often changes a share by 10 to 60% of itself, and typically moves a centre by 0.1 eV, or by 0.3 for an early metal's d and 0.7 for a metal's p."}, "notes": ["Our DFT code projects the states on free atoms' orbitals, made orthogonal by Löwdin's method, and our own script averages over energy, so counts and shares are approximate.", "A shell's centre is the mean energy of the middle 80% of its filled states, over all its element's atoms, and its marks are the means around their 10% and 90% points. Its count includes its share of the bonds, so a formally empty shell has one too.", "Energies are from the Fermi level, and states are counted down to −12 eV, or −17 for Ba 5p, In 5s, In 5p and Al 3p. A shell may have gaps between its marks, so its centre is a mean and needn't be a level. Weight in a distant band can pull a mark far out, and the centre too.", "Densities of states are of both spins, and are converged to about 5%, except beside narrow peaks and in dips. Those at the Fermi level are averaged over about 0.1 eV, so beside a steep edge they take in its tail.", "The rest of the states lies in shells that aren't named, such as most elements' outer s, or in no orbital, as between the atoms. Most metals' empty p shells aren't projected on, so their neighbours' counts and shares take in part of that weight.", "The empty d shell of Ba is projected on for the shares, and not for the counts.", "The d shell of Ba is wide enough to take in part of the neighbours' states, so its weight at the Fermi level can be too high.", "These states are calculated without spin–orbit coupling, which would split Ba 5p and In 5p."], "structure": {"cell": {"a": 12.873, "b": 6.111, "c": 8.697, "beta": 129.54}, "sites": [["Ba", "4i", 0.2535, 0, 0.8151], ["Ag", "4i", 0.2529, 0, 0.3823], ["Ag", "8j", 0.036, 0.2506, 0.2962], ["In", "2a", 0, 0, 0], ["Al", "2d", 0, 0.5, 0.5]], "relaxed_in": "r²SCAN", "starting_structure": "a calculated one from the Alexandria database"}, "values": {"filled_shells": {"Ba 5p": {"electrons_per_atom": 6.0, "centre_eV": -14.23, "lower_mark_eV": -14.4, "upper_mark_eV": -14.1}, "Ag 4d": {"electrons_per_atom": 9.8, "centre_eV": -5.01, "lower_mark_eV": -5.9, "upper_mark_eV": -4.2}, "In 5s": {"electrons_per_atom": 1.5, "centre_eV": -5.76, "lower_mark_eV": -7.6, "upper_mark_eV": -1.6}, "In 5p": {"electrons_per_atom": 3.0, "centre_eV": -1.97, "lower_mark_eV": -5.5, "upper_mark_eV": -0.3}, "Al 3p": {"electrons_per_atom": 3.0, "centre_eV": -2.24, "lower_mark_eV": -5.8, "upper_mark_eV": -0.3}}, "states_at_the_fermi_level_per_eV_per_atom": 0.37, "mean_states_per_eV_per_atom_in_ranges_from_the_fermi_level": {"−1.5 to 0 eV": 0.4, "−0.3 to 0 eV": 0.4, "0 to 0.3 eV": 0.38, "0 to 1.5 eV": 0.47}, "shares_at_the_fermi_level_percent": {"Ba 5d": 30, "In 5p": 19, "Al 3p": 18, "Ag 4d": 6, "In 5s": 1, "the rest": 26}, "states_at_the_fermi_level_per_eV_per_atom_of_its_element": {"Ba 5d": 0.56, "Ag 4d": 0.04, "In 5s": 0.041, "In 5p": 0.71, "Al 3p": 0.66}}, "ground_state": {"method": "r²SCAN", "program": "our DFT code", "energy_above_hull_meV_per_atom": 71, "magnetic_order": "none"}, "notes_on_the_results": {"notes": ["Within 1.5 eV of the Fermi level the density of states, per eV and atom and averaged over about 0.1 eV, is highest (0.59) at the upper end of that range. Within 1.5 eV of the Fermi level it is lowest (0.29) at −1.45 eV."]}, "run_times": {"this_property": ["Our DFT code, r²SCAN single point with density of states, 2 runs (10 atoms, 7×7×7 k-mesh, 13×13×13 k-mesh for the density of states): 75 s to 1.8 min each on 16 vCPUs (AMD EPYC).", "Of these, the runs added for the analysis of the shells (methods run: r²SCAN) used 29 vCPU-minutes.", "Of these, the runs added for the analysis of the Fermi level (methods run: r²SCAN) used 20 vCPU-minutes.", "A calculation may also rest on runs that weren't added for it."]}}